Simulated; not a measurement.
{"step": "Cu(CH3C(O)CHC(CH2)O)(P(CH3)3)* → Cu(P(CH3)3)* + CH3C(O)CHC(CH2)O*", "face": "θ-CuAl₂(001)", "about": "Part of a network of reactions for the thermal atomic layer deposition of CuAl2 on itself. The slab was cut from the crystal at rev-vdW-DF2's lattice (a = 6.044, c = 4.870 Å), and is 7.1 Å thick, with its lowest 55% of atoms held and Al outermost. In rev-vdW-DF2 it had the lowest surface energy of 29 endings of 9 low-index faces that aren't polar, each in its smallest cell, at chemical potentials midway between those of the film's equilibria with its two neighbouring solids. In rev-vdW-DF2's tests of this slab with Cl, CO and an adatom, a finer k-mesh than the energies' moved an energy of adsorption by up to 0.07 eV (5.8%), a wider cell (where the site was the same) by 0.02 eV (1.8%), and more held layers by 0.10 eV (8.0%), where the percentages are of those energies' mean size. The film is taken to be this form of the crystal, though it may grow in another, or be amorphous.", "method": "Plane-wave PAW DFT in our DFT code. rev-vdW-DF2 made the structures and vibrations, from starts that learned potentials proposed, and r²SCAN+rVV10, optB88-vdW and RPBE are single points on those structures. optB88-vdW is close kin to rev-vdW-DF2, so their agreement shows little, and RPBE has no dispersion, so it binds large fragments too weakly. A star marks what is adsorbed. Each fragment is alone in its cell on a clean face, where a film that grows is crowded and rough. Energies are electronic, with no zero-point energy unless they say so. The slab is Al80Cu30, with its lowest 60 atoms held, in a cell of 1.83 nm² by 27.5 Å, with a dipole correction. Its k-mesh is 2×2 shifted for structures and 3×3 for energies, which are extrapolated from a Gaussian smearing of 0.2 eV. Each energy had a search for lower electronic states. rev-vdW-DF2's also tested for a magnet, and the other methods have spin only where it found one. Wavenumbers are with the slab held still, so by the reduced mass the stretch of a bond to one of its atoms is too low, by up to about half where that atom is much the lighter. Reactants and products are each at their lowest found, and apart, from runs that aren't among those timed here. Atoms count as bonded within 1.22 times the sum of their covalent radii plus 0.1 Å, and hollows of different stacking aren't told apart.", "search": "The learned potential PET-MAD began 32 scans, and refined the lowest, which it also tried at 24 other places. Another learned potential climbed from 32 copies of the lowest tops. DFT tried 2 of the lowest paths, and a lower one may exist. Moves between sites and conformers are taken to be faster than the step. One calculator jumped between all these structures, which is the likely cause of any warning on its trajectory's energy.", "known_errors": ["Against 15 barriers of small molecules on Ru, Rh, Ir and NiAl, derived from measurements (three are those of functionals that match molecular beams, one of them RPBE), the mean absolute error was 0.41 eV (46% of the mean size) in rev-vdW-DF2, 0.50 (55%) in r²SCAN+rVV10, 0.35 (39%) in optB88-vdW and 0.16 (18%) in RPBE. On average rev-vdW-DF2 put the 7 from the gas 0.56 eV (77%) too low, the 5 splittings on the surface 0.29 eV (31%) too low and the 3 recombinations 0.28 eV (22%) too high. In rev-vdW-DF2, 29 differences between them of over 0.2 eV (0.87 on average) were 58% off, and 86% had the right sign. So rev-vdW-DF2 missed our pass mark (0.2 eV and 25%, with differences under 50% off and 85% right in sign). RPBE met it. Trends between faces are barely tested. No measured case had a halogen, a precursor or a large ligand, or was on Mo or a silicide.", "In all 26 whole reactions that were checked against tabulated enthalpies (of metal halides, carbonyls and RuO₄), all four methods put the way from the gaseous precursor to the film too far uphill, by a mean 1.6 to 1.9 eV a molecule (47% to 57% of the mean size). Their spread doesn't show this error, and how it's shared among the steps is unknown.", "A random 162 steps were searched again on PET-MAD alone, about three times as hard and from another seed. In rev-vdW-DF2 its top was over 0.1 eV lower (about 14% of a typical barrier) in 24, and that much higher in 11. Only 10 of the lower ones were converged saddles that lead to the products, and those were at most 0.5 eV lower.", "As a test of the program alone, VASP made r²SCAN+rVV10 single points on the same structures for 1099 steps of smaller fragments without spin. Its barriers differed from our DFT code's by a mean 0.004 eV (0.6% of their mean size), and by at most 0.03."], "outcome": "In DFT a rough band between a minimum of the reactants and one of the products showed no saddle above both, so the top is the highest minimum on it.", "rates": {"about": "By transition-state theory, at kT/h over the highest in free energy of the top and the two sides, with no tunnelling, diffusion or count of equivalent paths. Where two fragments meet, a constant is per site, and is to be multiplied by both coverages. The adsorbate's atoms vibrate harmonically on a rigid slab, with imaginary modes and those under 50 cm⁻¹ raised to that, which understates the entropy of what is loosely bound.", "°C": [200, 300, 400], "backward": {"rev-vdW-DF2_zero_point_change_to_the_top_eV": 0.01, "rev-vdW-DF2_prefactor_over_the_top_at_300_°C_per_s": "5.4e+14", "log10_rate_constant_per_s": {"rev-vdW-DF2": [0.3, 3.0, 4.8], "r²SCAN+rVV10": [-1.7, 1.3, 3.4], "optB88-vdW": [1.1, 3.6, 5.4], "RPBE": [2.7, 4.9, 6.5], "range": [4.4, 3.6, 3.1], "range_without_RPBE": [2.8, 2.3, 2.0]}}}, "in_rev-vdW-DF2": {"apart": {"Cu(P(CH3)3)*": "Cu to 4 Al and 1 Cu", "CH3C(O)CHC(CH2)O*": "C to 1 Al (×2); O to 1 Al; C to 2 Al; O to 2 Al"}, "along_the_path": {"before": {"eV_against_the_top_on_the_structures_mesh": 0.0, "parting_Cu1–O14_Å": 2.46, "bonded": "Cu to 3 Al; C to 1 Al; O to 1 Al (×2)"}, "top": {"eV_against_the_top_on_the_structures_mesh": 0.0, "parting_Cu1–O14_Å": 2.46, "bonded": "Cu to 3 Al; C to 1 Al; O to 1 Al (×2)"}, "after": {"eV_against_the_top_on_the_structures_mesh": -0.85, "parting_Cu1–O14_Å": 4.37, "bonded": "Cu to 4 Al and 1 Cu; C to 1 Al; O to 1 Al (×2)"}}, "at_the_top": {"bonds_to_the_slab_Å": {"Cu1–Al(s)": [2.38, 2.47, 2.64], "C2–Al(s)": [2.16], "O6–Al(s)": [1.86], "O14–Al(s)": [1.84]}, "own_bonds_Å": {"C2–C5": 1.43, "C5–O6": 1.32, "C5–C7": 1.43, "C7–C9": 1.38, "C9–C10": 1.5, "C9–O14": 1.31, "Cu1–P19": 2.23, "C15–P19": 1.83, "P19–C20": 1.83, "P19–C24": 1.83}, "bader_charge_e": -2.22, "bader_charges_e": {"Cu1": -0.63, "C2": -0.49, "C5": 0.67, "O6": -1.35, "C7": -0.06, "C9": 0.66, "C10": 0.02, "O14": -1.36, "C15": -0.53, "P19": 1.56, "C20": -0.55, "C24": -0.54}, "work_function_eV": {"clean": 4.06, "with_it": 3.19}, "largest_move_of_a_slab_atom_Å": 0.38, "wavenumbers_cm-1": "32 37 50 56 68 80 90 105 124 129 139 154 157 186 190 210 210 213 219 238 240 244 302 316 330 389 451 505 544 635 647 681 709 713 716 768 772 822 828 870 918 934 937 940 953 1003 1009 1020 1169 1256 1267 1268 1288 1340 1343 1389 1394 1404 1405 1410 1412 1413 1415 1425 1443 1527 2915 2928 2934 2938 2977 2988 3006 3012 3019 3031 3032 3034 3038 3066 3088", "structure_Å": "Cu1 0.00 0.00 1.86; C2 -4.00 -4.09 2.38; H3 -4.90 -4.09 2.99; H4 -3.46 -5.05 2.39; C5 -3.17 -2.93 2.51; O6 -1.97 -2.89 1.97; C7 -3.69 -1.77 3.18; H8 -4.50 -1.94 3.88; C9 -3.27 -0.46 3.02; C10 -3.82 0.64 3.88; H11 -4.42 1.32 3.25; H12 -2.98 1.24 4.28; H13 -4.43 0.27 4.70; O14 -2.45 -0.04 2.09; C15 -0.05 -0.43 5.29; H16 -1.07 -0.83 5.20; H17 -0.11 0.65 5.43; H18 0.44 -0.89 6.17; P19 0.86 -0.81 3.75; C20 0.98 -2.63 3.77; H21 1.62 -2.96 2.94; H22 1.40 -2.99 4.72; H23 -0.02 -3.05 3.61; C24 2.58 -0.27 4.11; H25 2.61 0.82 4.21; H26 3.22 -0.56 3.26; H27 2.96 -0.74 5.03; Al(s) 0.15 1.81 0.18; Al(s) -2.10 -0.30 0.30; Al(s) 0.49 -1.23 -0.12; Al(s) -4.67 -4.01 0.32; Al(s) -1.59 -3.51 0.27"}}, "notes": ["Cu(CH3C(O)CHC(CH2)O)(P(CH3)3)* has no energy, as it relaxed to Cu(P(CH3)3)* + CH3C(O)CHC(CH2)O*.", "Whatever has over nine atoms other than H is in a wider cell than the rest. Each energy is taken against its own cell's clean slab.", "Another path has a saddle in rev-vdW-DF2, at +0.25 eV from this top."], "run_times": ["a search for a fragment's poses with the learned potential PET-MAD (137 atoms): 1,520 s on 16 vCPUs (AMD EPYC).", "a search for a step's saddles with the learned potential PET-MAD (137 atoms): 3,339 s on 16 vCPUs (AMD EPYC).", "rev-vdW-DF2 search for a saddle and its ends in our DFT code, with the learned potential PET-MAD choosing the steps (137 atoms): 3,269 s on 16 vCPUs (AMD EPYC).", "rev-vdW-DF2 relaxation of a slab in our DFT code (110 atoms): 31 s on 16 vCPUs (AMD EPYC).", "rev-vdW-DF2 single point on a slab in our DFT code, with a search for lower electronic states, 3 runs (110 to 137 atoms): 26 to 377 s each on 16 vCPUs (AMD EPYC).", "r²SCAN+rVV10 single point on a slab in our DFT code, with a search for lower electronic states, 2 runs (110 to 137 atoms): 165 to 317 s each on 16 vCPUs (AMD EPYC).", "optB88-vdW single point on a slab in our DFT code, with a search for lower electronic states, 2 runs (110 to 137 atoms): 61 to 119 s each on 16 vCPUs (AMD EPYC).", "RPBE single point on a slab in our DFT code, with a search for lower electronic states, 2 runs (110 to 137 atoms): 47 to 128 s each on 16 vCPUs (AMD EPYC).", "searches for saddles and their ends with a learned potential, and not DFT (137 atoms): 49 s on one shared H100.", "rev-vdW-DF2 force constants of an adsorbate by finite differences in our DFT code, 5 runs (137 atoms): 1,120 to 1,452 s each on 16 vCPUs (AMD EPYC)."]}